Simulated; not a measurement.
{"formula": "CaNiRuP2", "space_group": "I-4m2", "property": "electric field gradients and quadrupole couplings", "method": {"name": "r²SCAN", "program": "our DFT code", "known_error": "In our tests on 74 crystals, none a known magnet or with a U, 83 quadrupole couplings lay typically 10% from the measured ones, but small ones can be far off, and in four salts with nearly degenerate d orbitals Fe's Mössbauer splittings were mostly 1.6 to 3 times too large."}, "notes": ["The gradients are for atoms at rest. Vzz is the tensor's principal value of largest size. A coupling is the size of eQVzz/h, for the isotope's tabulated quadrupole moment Q (Stone, IAEA, INDC(NDS)-0833, 2021).", "The gradient at Ni is less sure than the known error says. In our repeats of gradients over 0.3 × 10²¹ V/m² that passed our other checks, our DFT code's and VASP's sizes differed by over a quarter at 17 of 48 sites of Ni and 12 of 44 of Ir, against 4% of all others.", "The gradients are those of the magnetic state, whose order, uneven filling of the orbitals or slight distortion can give a site a gradient or an asymmetry that the structure's symmetry forbids. Where it makes a site's atoms differ, the largest is given. An NQR line leaves out the hyperfine field of that order, which would split it."], "caution": "Some of these results are doubtful; see the notes after them.", "structure": {"cell": {"a": 3.914, "c": 9.806}, "sites": [["Ca", "2a", 0, 0, 0], ["Ni", "2c", 0, 0.5, 0.25], ["Ru", "2d", 0, 0.5, 0.75], ["P", "4e", 0, 0, 0.3764]], "relaxed_in": "r²SCAN", "starting_structure": "a calculated one from the Open Quantum Materials Database"}, "values": {"sites": {"Ca": {"Vzz_1e21_V_per_m2": -0.87, "asymmetry": 0.0, "Vzz_axis": "along c", "isotope": "43Ca", "quadrupole_coupling_size_MHz": 0.855, "highest_NQR_line_MHz": 0.183}, "Ni": {"Vzz_1e21_V_per_m2": -1.5, "asymmetry": 0.0, "isotope": "61Ni", "quadrupole_coupling_size_MHz": 5.89, "highest_NQR_line_MHz": 2.95}, "Ru": {"Vzz_1e21_V_per_m2": -2.28, "asymmetry": 0.0, "isotope": "101Ru", "quadrupole_coupling_size_MHz": 25.3, "highest_NQR_line_MHz": 7.59}, "P": {"Vzz_1e21_V_per_m2": 4.85, "asymmetry": 0.43}}}, "ground_state": {"method": "r²SCAN", "program": "our DFT code", "energy_above_hull_meV_per_atom": 86, "magnetic_order": "antiferromagnetic"}, "notes_on_the_results": {"notes": ["At Ni, Ru and P, a coarser mesh of k-points may change the gradient by up to a quarter, or by 0.04 × 10²¹ V/m² where it is small.", "The remaining notes are on the crystal's structure and ground state.", "DFT often gives a metal weak moments that the real one lacks, so this one's may not be real."]}, "run_times": {"this_property": ["Our DFT code, r²SCAN single point with electric field gradients, 2 runs (10 atoms, spin-polarised): 26 s (1,280 k-points) and 1.7 min (2,700 k-points) on 16 vCPUs."]}}